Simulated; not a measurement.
{"formula": "RbCrIO6", "space_group": "C2", "property": "effective masses", "method": {"name": "r²SCAN without spin–orbit coupling or phonons, as the bare bands' conductivity masses, averaged over each edge's carriers at 300 K", "program": "The DFT code and BoltzTraP2 26.3.1"}, "notes": ["A carrier's mass is the harmonic mean over directions.", "The distance to the next band is the least at one k-point, among the states within 0.1 eV of the edge.", "The masses are averaged over magnetic domains.", "The moments are held in their order, which a real crystal may have lost at 300 K. Another order, even of nearly the same energy, can halve or double a heavy mass.", "Values are capped at 50 mₑ. A heavier mass is only rough, and the interpolation's noise can make it far too light.", "The remaining notes are on the crystal's structure and ground state.", "r²SCAN can choose the wrong magnetic order, or give one to a crystal that really has none."], "caution": "Some of these results are doubtful; see the notes after them.", "values": {"electron_mass_mₑ": "over 50", "electron_masses_by_direction_mₑ": {"along a": 27, "along b": "over 50", "along c": "over 50"}, "electron_density_of_states_mass_mₑ": 26, "effective_density_of_conduction_states_at_300_K_per_cm3": 3.3e+21, "distance_to_the_next_conduction_band_of_its_spin_eV": 1.02, "hole_mass_mₑ": 10, "hole_masses_by_direction_mₑ": {"along b": 4.8, "along a": 12, "normal to the ab plane": "over 50"}, "hole_density_of_states_mass_mₑ": 11, "effective_density_of_valence_states_at_300_K_per_cm3": 8.8e+20, "distance_to_the_next_valence_band_of_its_spin_eV": 0.23}, "structure": {"cell": {"a": 5.165, "b": 8.669, "c": 6.369, "beta": 91.27}, "sites": [["Rb", "2a", 0, 0, 0], ["Cr", "2b", 0, 0.6754, 0.5], ["I", "2b", 0, 0.3318, 0.5], ["O", "4c", 0.1123, 0.4971, 0.6684], ["O", "4c", 0.189, 0.1921, 0.6681], ["O", "4c", 0.1979, 0.8023, 0.6698]], "relaxed_in": "r²SCAN", "starting_structure": "a calculated one from the Alexandria database"}, "ground_state": {"method": "r²SCAN", "program": "dft", "energy_above_hull_meV_per_atom": 67, "magnetic_order": "antiferromagnetic"}, "notes_on_the_results": {"notes": ["Electrons: 27.3 mₑ along a, 71 along b and 350 along c, with a harmonic mean of 56. Their density-of-states mass, with all bands and valleys, is 25.7 mₑ. At the edge's own wavevector, the next band of its spin lies 1.10 eV higher. Among the states within 0.1 eV of the edge, that vertical distance falls to about 1.02 eV.", "Holes: 4.76 mₑ along b, 11.7 along a and 670 normal to the ab plane, with a harmonic mean of 10.1. Their density-of-states mass, with all bands and valleys, is 10.8 mₑ. At the edge's own wavevector, the next band of its spin lies 0.31 eV lower. Among the states within 0.1 eV of the edge, that vertical distance falls to about 0.23 eV.", "The gap of these bands, 1.00 eV, is well under HSE06's, 2.95, but HSE06 can overstate the gaps of such compounds, so either may be the nearer.", "The magnetic cell is twice as large as the crystal's primitive cell. That folds the bands, so the next band can be the same one, brought from another wavevector.", "The remaining notes are on the crystal's structure and ground state.", "Without a U, the gap in r²SCAN of a compound with moments on an open d shell can be several times too narrow."], "on_the_method": {"known_error": "We have no test on magnets or on bands as narrow as its electrons' and holes', whose masses depend strongly on the functional, and whose real carriers often hop as small polarons."}}, "run_times": {"this_property": ["r²SCAN single point with band energies, 5 runs (18 atoms, 144 k-points, spin-polarised): from 27 s (bands at 98 k-points) to 1.9 min (bands at 320 k-points) on 16 vCPUs (AMD EPYC), summing to 5.4 min.", "BoltzTraP2, band interpolation and Boltzmann transport (18 atoms, 6 bands, 268 irreducible k-points): 4 s on 4 vCPUs (AMD EPYC).", "Together these used 87 vCPU-minutes."]}}